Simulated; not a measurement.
{"formula": "Ca2RhGa", "space_group": "R3m", "property": "relaxed structure and formation energy", "method": {"name": "r²SCAN+rVV10", "program": "dft", "known_error": "On layered crystals in our tests, it missed measured formation enthalpies by 0.08 eV per atom and volumes by 1.9% on average. Its competing phases and elements may have used any of our builds. Put on one zero, their energies agreed within 0.13 meV per atom in nine of ten, but about one magnetic run in fifty ended in another state."}, "notes": ["A learned potential took the relaxation's first steps, and DFT finished it. No distortion of lower symmetry was looked for, except any that an order of spins or orbitals brings, so the crystal may be unstable against one.", "The hull is built from a list of measured and predicted phases of these elements, in the same method. Most of those were relaxed by a learned potential and then loosely by DFT, which in a few left the potential's cell as it was.", "In our tests the cohesive energies of 22 transition metals missed by 0.4 eV per atom on average, and a compound carries its elements' errors in proportion.", "The states at the Fermi level are averaged over about 0.1 eV.", "A label such as Ca1 counts that element's sites, in the structure's order.", "The formation energy is relative to fcc Ca, fcc Rh and α-Ga.", "Our list of phases has no other structure of this formula, so none was compared."], "structure": {"cell": {"a": 4.215, "c": 21.9}, "sites": [["Ca", "3a", 0, 0, 0], ["Ca", "3a", 0, 0, 0.1751], ["Rh", "3a", 0, 0, 0.4204], ["Ga", "3a", 0, 0, 0.7544]], "relaxed_in": "r²SCAN+rVV10", "before_relaxation": {"source": "a calculated one from the Alexandria database", "space_group": "R3m", "cell": {"a": 4.273, "c": 21.673}, "sites": [["Ca", "3a", 0, 0, 0], ["Ca", "3a", 0, 0, 0.1761], ["Rh", "3a", 0, 0, 0.4206], ["Ga", "3a", 0, 0, 0.755]]}}, "values": {"formation_energy_eV_per_atom": -0.507, "energy_above_hull_meV_per_atom": 62, "cohesive_energy_eV_per_atom": 3.83, "band_gap_eV": 0.0, "states_at_fermi_level_per_eV_per_atom": 0.65, "unenhanced_sommerfeld_coefficient_mJ_per_K2_per_mol_of_atoms": 1.53, "density_g_per_cm3": 3.74, "volume_Å3_per_atom": 28.08, "magnetic_order": "none", "dimensions_of_bonding": 2, "is_polar": true, "nearest_neighbours_Å": {"Rh–Ga": 2.43, "Ca–Rh": 3.09, "Ca–Ga": 3.1}, "neighbours": {"Ca1": "3 Rh at 3.09 Å and 3 Ga at 3.10 Å", "Ca2": "3 Ga at 3.10 Å and 3 Rh at 3.11 Å", "Rh": "3 Ga at 2.43 Å and 6 Ca (3 at 3.09 and 3 at 3.11 Å)", "Ga": "3 Rh at 2.43 Å and 6 Ca at 3.10 Å"}, "shortest_distances_of_other_pairs_Å": {"Ca–Ca": 3.84}, "lowest_mixture_of_other_formulas": [{"formula": "Ca3Rh2Ga2", "space_group": "Pbcm", "share_of_atoms": 0.803, "formation_energy_eV_per_atom": -0.646, "structure_is_from": "Alexandria"}, {"formula": "Ca5Rh", "space_group": "Pnma", "share_of_atoms": 0.124, "formation_energy_eV_per_atom": -0.195, "structure_is_from": "the Materials Project"}, {"formula": "Ca28Ga11", "space_group": "Imm2", "share_of_atoms": 0.073, "formation_energy_eV_per_atom": -0.363, "structure_is_from": "the Materials Project"}], "energy_above_that_mixture_meV_per_atom": 62}, "notes_on_the_results": {"notes": ["The strongest bonds, judged by their lengths, form layers, and the shortest contact between those is Ca–Ca at 4.23 Å.", "No lower state came from starting with parallel or opposed spins."]}, "run_times": {"relaxation_and_ground_state": ["The learned potential PET-MAD, first guess at the structure, which DFT may not use (4 atoms): 10 s on 4 vCPUs (Intel Xeon).", "r²SCAN+rVV10 single point, 6 runs: from 7 s (4 atoms, 338 k-points, light settings) to 30 s (4 atoms, 108 k-points, spin-polarised) on 4 vCPUs (Intel Xeon), summing to 2.0 min.", "r²SCAN+rVV10 single point, 2 runs (8 atoms, 196 k-points, spin-polarised, light settings): 26 to 31 s each on 16 vCPUs (Intel Xeon).", "r²SCAN+rVV10 relaxation (4 atoms, 392 k-points, 5 steps): 25 s on 4 vCPUs (Intel Xeon).", "r²SCAN+rVV10 relaxation (4 atoms, 2,048 k-points, 5 steps): 21 s on 16 vCPUs (Intel Xeon).", "r²SCAN+rVV10 single point with band energies (4 atoms, 400 k-points, bands at 213 k-points): 34 s on 4 vCPUs (Intel Xeon).", "Together these used 33 vCPU-minutes."]}}